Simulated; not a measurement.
{"formula": "TiCo", "space_group": "Pm-3m", "property": "vacancy", "of": {"defect": "Ti vacancy", "ends_as": "Co on Ti's site beside a vacancy of Co", "charge": 0}, "method": {"name": "r²SCAN supercell, relaxed in a fixed cell", "program": "dft", "known_error": "In 25 pure metals the vacancy's energy was 0.3 eV from the measured one on average and up to 1.1 eV off; no alloy or metallic compound was checked, and of magnetic compounds only two oxides, whose O vacancies were 0.3 and 0.9 eV too high."}, "notes": ["It is in a ferromagnetic supercell of 64 atoms that repeats every 10.4 Å.", "In the compound the chemical potential of Ti is at most its element's, and wherever it is lower, the vacancy costs less by as much.", "The remaining notes are on the crystal's structure and ground state.", "r²SCAN can give a metal moments that are too large, or that the real one lacks, and can choose the wrong order."], "values": {"formation_energy_with_its_atom_put_in_its_element_eV": 2.85, "the_same_with_no_atom_moved_eV": 3.49, "element_as": "ω-Ti (space group P6/mmm, lower in r²SCAN than its usual form)", "change_of_net_moment_muB": -0.9}, "structure": {"cell": {"a": 2.988}, "sites": [["Ti", "1a", 0, 0, 0], ["Co", "1b", 0.5, 0.5, 0.5]], "relaxed_in": "r²SCAN", "starting_structure": "a calculated one from the Materials Project"}, "ground_state": {"method": "r²SCAN", "program": "dft", "energy_above_hull_meV_per_atom": 0, "magnetic_order": "ferromagnetic"}, "notes_on_the_results": {"notes": ["Relaxing moves the nearest atoms: 8 Co by between 2.56 Å inwards and 0.05 Å outwards; 6 Ti by 0.07 to 0.18 Å inwards. One Co atom moves into the empty site and leaves its own, so the defect is an antisite beside a vacancy of Co. The distances that shorten by 0.4 Å or more, to under 3.6 Å, are 3 Co–Ti from 4.96 to 2.94 Å, 3 Co–Co from 4.23 to 2.59 Å and 1 Co–Co from 5.18 to 2.67 Å.", "A learned potential (PET-OMat) gave DFT its first guess. It also pushed the atoms around this vacancy to look for other minima, and the lowest that it reached in that way led DFT to the form that counts. Such a search can miss a still lower one. Also relaxed: the same site from its first guess, 0.25 eV higher (its largest move is Ti's 0.12 Å)."]}, "run_times": {"this_property": ["The learned potential PET-OMat, relaxations of a supercell with a vacancy (63 atoms, 1 defect position): 29 s on 16 vCPUs (Intel Xeon).", "r²SCAN relaxation in a fixed cell, with its SCF unconverged (63 atoms, 3×3×3 k-mesh, spin-polarised, 2 steps): 43 min on 16 vCPUs (Intel Xeon).", "r²SCAN relaxation in a fixed cell (63 atoms, 3×3×3 k-mesh, spin-polarised, 8 steps): 49 min on 32 vCPUs (AMD EPYC).", "r²SCAN relaxation in a fixed cell, 2 runs (3×3×3 k-mesh, spin-polarised, 4 steps): 4.0 min (63 atoms) and 9.3 min (64 atoms) on 16 vCPUs (AMD EPYC).", "r²SCAN single point, 2 runs (2 atoms, spin-polarised): 4 s (864 k-points) and 14 s (6,912 k-points) on 4 vCPUs.", "r²SCAN single point, 2 runs (63 atoms, spin-polarised): 3.9 min (3×3×3 k-mesh) and 23 min (6×6×6 k-mesh) on 16 vCPUs (AMD EPYC).", "Together these used 48 vCPU-hours.", "Its runs, timed or not, include those on the perfect crystal, but not any shared ones behind its element's energy."]}}